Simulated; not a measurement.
{"formula": "SiOF2", "space_group": "P2_1", "property": "lattice thermal conductivity", "of": {"temperature_K": 300}, "method": {"name": "the phonons' Boltzmann equation with three-phonon, four-phonon and isotope scattering, and wave-like tunnelling between branches, on forces from r²SCAN+rVV10", "program": "The DFT code, phono3py 4.13 and FourPhonon 1.3, with our own scripts for the force constants", "known_error": "In our tests near 300 K, some in PBEsol, crystals that were too anharmonic for this method or had imaginary modes came out at 0.3 to 4 times the measured value."}, "notes": ["The crystal is taken as perfectly ordered, and any mixing of its elements on one kind of site, as in a solid solution, would usually lower the conductivity, and greatly if their masses differ widely.", "An element's sites are numbered in the order in which the structure lists them.", "Wavevectors q are in the reciprocal axes of the conventional cell.", "The remaining notes are on the crystal's structure and ground state.", "The gap of a halide in r²SCAN+rVV10 is typically 25 to 35% too narrow, by our tests."], "caution": "Some of these results are doubtful; see the notes after them.", "structure": {"cell": {"a": 4.903, "b": 8.21, "c": 5.259, "beta": 90.58}, "sites": [["Si", "2a", 0.0199, 0, 0.3174], ["Si", "2a", 0.3159, 0.7466, -0.0069], ["O", "2a", 0.1479, 0.8335, 0.2146], ["O", "2a", 0.1728, 0.5828, 0.8951], ["F", "2a", 0.1541, 0.4654, 0.4404], ["F", "2a", 0.2551, 0.1208, 0.3946], ["F", "2a", 0.3916, 0.2054, 0.9015], ["F", "2a", 0.3491, 0.8681, 0.7645]], "relaxed_in": "r²SCAN+rVV10", "starting_structure": "a calculated one from the Open Quantum Materials Database"}, "values": {"conductivity_W_per_m_K": null}, "ground_state": {"method": "r²SCAN+rVV10", "program": "dft", "energy_above_hull_meV_per_atom": 20, "magnetic_order": "none"}, "notes_on_the_results": {"notes": ["The conductivity isn't settled, since the calculation gives its phonons a mean width of 21.0% of their frequencies, counting none as over 100%, which is too wide for the method, whose limit is 8%. That width may be the method's error, since the crystal has stiff bonds, with phonons up to 1246 cm⁻¹, and where such bonds swing, as in a molecular ion, this method can overstate four-phonon scattering. Without four-phonon scattering, whose calculated rates are unsure once they are so high, the mean width would be 5.1%. The fitted force constants give no imaginary phonon.", "Much of the heat would pass by tunnelling between modes, which this method overestimates in a crystal of weakly bound layers, chains or molecules. The solution itself came to 0.98 W/(m K), as a mean over directions. That and the figures below may be far off, and count as no values. In our tests, crystals that were too anharmonic mostly came out at 0.4 to 0.9 times their measured conductivities, but CuI at 4 times. The force constants were fitted to the forces in 142 randomly displaced supercells, with Born charges found by perturbation theory with r²SCAN.", "By direction, the solution came to 0.65 W/(m K) along a, 1.64 along b and 0.66 along c. The lowest isn't settled, since much of it is tunnelling between modes, which this method overestimates across weakly bound layers or chains. The middle principal value, 0.67, may be too high, since 82% of it is tunnelling between modes, which this method overestimates across weakly bound chains or molecules.", "The heat capacity is 2.11 MJ/(m³ K). In displacements as large as classical thermal motion's, the cubic forces are 15% of the harmonic ones. The strongest bonds set that figure, which says little of a loosely held atom. Over all the modes, most of which carry little heat, the phonons' widths are on average 21.0% of their frequencies, and would be 5.1% without four-phonon scattering. Four-phonon collisions make 40% of the scattering of those that carry the heat.", "Half of the heat is carried by phonons below 418 cm⁻¹, and nine tenths below 773, in a spectrum that reaches 1246 and whose widest gap runs from 1015 to 1121. Half is carried by free paths of over 1.1 nm, in modes that hold 3.7% of the heat capacity. Half is carried by phonons that are faster than 2.3 km/s, and half by those that live longer than 0.43 ps. These medians follow whichever modes still carry the heat, so more scattering can raise them.", "By frequency, in steps of 100 cm⁻¹ from zero, the shares of the heat are 24, 3, 3, 19, 10, 5, 13, 18 and 4%, with 2% above 900. By branch, counted from the lowest at each wavevector, the first 6 carry 7, 6, 6, 1, 1 and 1%, and the other 42 together 77%.", "These are the 8 modes with the largest shares of the heat on this mesh of 405 wavevectors, each with its number of equivalent wavevectors, its frequency, speed and lifetime, and their joint share: branch 1 at q = (1/9, 0, 0), ×2, 12 cm⁻¹, 2.8 km/s, 4.1 ps, 1.6%; branch 3 at q = (1/9, 0, 0), ×2, 23 cm⁻¹, 3.0 km/s, 2.3 ps, 1.1%; branch 1 at q = (0, 0, 1/9), ×2, 13 cm⁻¹, 2.3 km/s, 4.2 ps, 1.0%; branch 2 at q = (1/9, 0, 0), ×2, 15 cm⁻¹, 1.9 km/s, 4.1 ps, 0.8%; branch 3 at q = (0, 0, 1/9), ×2, 23 cm⁻¹, 3.1 km/s, 1.5 ps, 0.7%; branch 2 at q = (0, 0, 1/9), ×2, 14 cm⁻¹, 2.0 km/s, 3.6 ps, 0.7%; branch 3 at q = (0, 1/5, 0), ×2, 28 cm⁻¹, 3.1 km/s, 1.1 ps, 0.6%; branch 3 at q = (0, 1/5, 1/9), ×4, 34 cm⁻¹, 2.8 km/s, 0.88 ps, 0.6%. The modes nearest Γ also stand for the longer waves that the mesh misses, so their shares, and those of the lowest frequencies, depend on the mesh. The four-phonon rates are sampled at random, so the lifetime and share of a mode that is scattered mostly that way can be far off.", "It would be 38% higher without four-phonon scattering, the same with one isotope of each element, and the same by relaxation times. Tunnelling between modes gives 65% of it, or 0.64 W/(m K), which is left out of the shares of the heat above. In grains of 100 nm, whose walls scatter every phonon, it is 0.98 W/(m K), or 100% as much. That includes 0.64 W/(m K) of tunnelling, which was calculated again with the walls' scattering added to the modes' widths. Of the heat in those grains, tunnelling aside, half is carried below 420 cm⁻¹ and nine tenths below 773, and the lowest three branches carry 19%. Tunnelling isn't calculated again for the mean values without four-phonon scattering and with one isotope of each element, but is held at 0.64 W/(m K).", "By the fitted force constants, the lowest optical mode at Γ is 49 cm⁻¹, with 70% of its kinetic energy on F (30% on F1 and 24% on F4), 15% on O and 15% on Si; and the lowest mode of the waves that double the cell, at q = (0, 1/2, 1/2), is 28 cm⁻¹, with 58% of its kinetic energy on F (22% on F2 and 15% on F3), 24% on Si (13% on Si1 and 11% on Si2) and 18% on O (13% on O2). Under 40 cm⁻¹ the fit can be off by tens of cm⁻¹, and can hide a weak instability. A mode can be low because its atoms are heavy, so these shares needn't show which atom is held most loosely.", "At 300 K its phonons are strongly damped. Heat then also shifts their frequencies, which is left out, and can change the value by a third or more. The widths and the four-phonon share may be too high, and the conductivity too low, since the crystal has stiff bonds, with phonons up to 1246 cm⁻¹, and where such bonds swing, as in a molecular ion, this method can overstate four-phonon scattering.", "A separate calculation of its harmonic spectrum, by frozen waves, found no imaginary mode at its own wavevectors.", "The remaining notes are on the crystal's structure and ground state.", "The crystal lies 20 meV per atom above another structure of this formula, one from our own calculations in space group P2_12_12_1."]}, "run_times": {"this_property": ["Drawing of randomly displaced supercells: 2 s on 4 vCPUs (AMD EPYC).", "r²SCAN+rVV10 single point, 146 runs: from 3 s (48 atoms, 2×2×2 k-mesh) to 24 s (80 atoms, 2×2×2 k-mesh) on 16 vCPUs, summing to 23 min.", "r²SCAN DFPT permittivity and Born charges with their ground state (16 atoms, 48 k-points, further k-points of its own for the field's response): 22 s on 16 vCPUs (Intel Xeon).", "phono3py and FourPhonon, phonon Boltzmann transport with three-phonon scattering and randomly sampled four-phonon processes, after a fit of force constants to given forces (16 atoms, 405 three-phonon q-points): 8.5 min on 16 vCPUs (Intel Xeon).", "Together these used 8.4 vCPU-hours."]}}